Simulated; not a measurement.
{"formula": "Hf3NiPdAuAl3", "space_group": "P-6", "property": "Bader charges", "method": {"name": "r²SCAN, with Bader's analysis of the density", "program": "our DFT code", "known_error": "In our tests on over 100 crystals, our DFT code's and VASP's mean charges of an element differed by 0.01 e in the median, and by about 0.3 e at most, in perchlorates, where our DFT code's match a calculation with all the electrons."}, "notes": ["A Bader charge is not an oxidation state: in a salt it's usually smaller, and in an alloy it also counts how the atoms share the space.", "Our own script averages the atoms' charges, and gives any maximum of the density on a bond between two like atoms of a non-metal or metalloid to those atoms.", "Electrons between the atoms, as in an electride, count as an atom's unless the density has a maximum there.", "The values leave out spin–orbit coupling."], "values": {"mean_charges_e": {"Hf": 1.65, "Ni": -3.26, "Pd": -2.61, "Au": -2.78, "Al": 1.23}, "mean_basin_volumes_Å3": {"Hf": 14.3, "Ni": 25.3, "Pd": 26.1, "Au": 29.2, "Al": 9.9}}, "structure": {"cell": {"a": 6.953, "c": 3.656}, "sites": [["Hf", "3j", 0.0094, 0.4005, 0], ["Ni", "1a", 0, 0, 0], ["Pd", "1d", "1/3", "2/3", 0.5], ["Au", "1f", "2/3", "1/3", 0.5], ["Al", "3k", 0.2393, 0.2388, 0.5]], "relaxed_in": "r²SCAN", "starting_structure": "a calculated one from the Open Quantum Materials Database"}, "ground_state": {"method": "r²SCAN", "program": "our DFT code", "energy_above_hull_meV_per_atom": 24, "magnetic_order": "none"}, "run_times": {"this_property": ["Our DFT code, r²SCAN single point with Bader charges (9 atoms, 686 k-points): 52 s on 4 vCPUs (AMD EPYC)."]}}